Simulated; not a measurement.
{"formula": "Ti2FeRu", "space_group": "Fm-3m", "property": "plasma frequency and Fermi velocity", "method": {"name": "r²SCAN", "program": "The DFT code and BoltzTraP2 26.3.1", "known_error": "In our tests on 28 metals, its plasma frequencies missed the measured ones by 13% in the median and were mostly too high, most of all in the magnets Fe and FeSn, at 1.7 and 2.6 times the measured."}, "notes": ["The sums over the Fermi surface are at 300 K, without spin–orbit coupling. The plasma frequency is Drude's, unscreened. All electrons are taken to have one mean free path λ, which isn't calculated. Correlations that make electrons heavier are left out.", "The remaining notes are on the crystal's structure and ground state.", "r²SCAN puts the magnetic metals Cr, Fe and Co too low in energy beside many of their compounds, so one that has been made can seem unstable, most of all where that element is among its competing phases."], "caution": "Some of these results are doubtful; see the notes after them.", "structure": {"cell": {"a": 6.016}, "sites": [["Ti", "8c", 0.25, 0.25, 0.25], ["Fe", "4a", 0, 0, 0], ["Ru", "4b", 0.5, 0.5, 0.5]], "relaxed_in": "r²SCAN", "starting_structure": "a calculated one from the Alexandria database"}, "values": {"plasma_frequency_eV": 3.84, "rms_fermi_velocity_1e5_m_per_s": 5.98, "resistivity_times_mean_free_path_1e-16_ohm_m2": 21.1}, "ground_state": {"method": "r²SCAN", "program": "dft", "energy_above_hull_meV_per_atom": 21, "magnetic_order": "none"}, "notes_on_the_results": {"notes": ["On their own k-mesh, these sums have 0.21 states per eV and atom at the Fermi level.", "These figures aren't quite converged: between the two densest k-meshes that were used, the plasma frequency differs by 5%.", "A check of the slopes at some points suggests that the interpolation makes the plasma frequency about 5% too low."]}, "run_times": {"this_property": ["r²SCAN single point with band energies, 10 runs (4 atoms, 9×9×9 k-mesh): from 5 s (bands at 56 k-points) to 14 s (bands at 816 k-points) on 4 vCPUs (AMD EPYC), summing to 86 s.", "r²SCAN single point with band energies, 10 runs (4 atoms, 9×9×9 k-mesh): from 8 s to 12 s (both of those: bands at 2,530 k-points) on 16 vCPUs (AMD EPYC), summing to 1.7 min.", "BoltzTraP2, band interpolation and Boltzmann transport, 5 runs (4 atoms, 4 bands): from 10 s (56 irreducible k-points) to 88 s (2,024 irreducible k-points) on 4 vCPUs (AMD EPYC), summing to 2.4 min.", "BoltzTraP2, band interpolation and Boltzmann transport, 2 runs (4 atoms, 4 bands): 5.0 min (5,456 irreducible k-points) and 43 min (15,180 irreducible k-points) on 32 vCPUs.", "Together these used 26 vCPU-hours."]}}